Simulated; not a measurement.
{"property": "capture of carriers at a defect's level", "host": "wurtzite GaN", "formula": "GaN", "space_group": "P6_3mc", "defect": "Cd on a site of Ga next to Fe on a site of Ga", "symbol": "Cd_Ga–Fe_Ga", "level": "(+1/0)", "series": ["Capture at the levels of Cd_Ga–Fe_Ga in wurtzite GaN", "Capture at the (+1/0) level of Cd_Ga in wurtzite GaN, alone and with a neighbouring defect", "Capture at the (+1/0) level of Fe_Ga in wurtzite GaN, alone and with a neighbouring defect"], "method": "Every value is calculated by DFT, and not measured, in our plane-wave PAW DFT code. Each is under its method's name: the screened hybrid HSE06; DD-r²SCAN, which is r²SCAN with a share of 1/ε∞ = 0.184 of unscreened exact exchange; the middle-range hybrid HISS; or plain r²SCAN, whose gap is too narrow. The cell has 156 sites, on r²SCAN's lattice, with one mean-value k-point and smooth cutoffs centred on 480 eV (HSE06 and HISS) and 510 eV (DD-r²SCAN and r²SCAN). Each charge's start came from a search of many sites, shapes and spins in r²SCAN and HSE06, on an earlier build. HSE06 relaxed those starts. To find two states that a downhill path joins, one charge's structure is then given the other charge and relaxed. Each method relaxed both states at those spins, and followed each along the line through the minima, with closed shells kept unpolarised. Lower electronic states were searched for at both minima's structures, and not at the other points. The points take a looser SCF tolerance than the default, which moved a test's energy by under 0.2 meV. Where the carrier leaves its orbital on the defect, the difference of the two curves is extended as a straight line. Levels have Kumagai and Oba's correction (Phys. Rev. B 89, 195205), and count from that method's own band edges. The ions beyond the cell are added, as a second vibration that a point charge displaces, to the relaxation energies, Huang–Rhys factors, light, barriers and cross-sections. Cross-sections follow Alkauskas, Yan and Van de Walle (Phys. Rev. B 90, 075202), on each method's anharmonic curves. All take HSE06's electron–phonon coupling with the bands within 26 meV of the edge, uncorrected for the cell's charge, and a point charge's Sommerfeld factor at HSE06's harmonic mean mass. That analysis is by our own code. There is no spin–orbit coupling, dispersion term, vibrational entropy or narrowing of the gap by vibrations.", "lab_check": {"result": "This kind missed most of the marks that were set before it was compared with measurements. Only its levels passed. The figures are HSE06's, mostly for Si, Ge and GaN, and no gate oxide or silicon nitride was checked.", "levels": "Passed in HSE06 and DD-r²SCAN, and missed in the other two. 55 of 57 were found, and missed by 0.13 eV on average (10% of the gap), and by up to 0.67. DD-r²SCAN's missed by 0.13, HISS's by 0.18 and r²SCAN's by 0.28. Differences within a host missed by 0.14 eV, which is 90% of their mean size, though those over 0.2 eV had the right sign in 93% of pairs. The only three in oxides (Ga₂O₃ and ZnO) were all about 0.4 eV too shallow (34 to 71% of their depth). HSE06's gaps of GaN and AlN are 8% too narrow, and the other hybrids' 5 to 16% too wide. Oxides' gaps may be further off.", "relaxation_energies": "Missed. 20 were too large by 0.17 eV on average (53% of the measured mean), as an offset and not a factor, and the other hybrids' were larger still. In GaN about 0.07 eV of that comes from how the measured ones are defined. Changes within a host were good to 28%, and those over 0.1 eV had the right sign in 96% of pairs. Ten phonon energies were 37% too low, largely as they leave out the ions beyond the cell.", "light": "Missed. All 16 energies were too low, by 0.45 eV on average (17%; DD-r²SCAN's missed by 12% and HISS's by 11%) and by up to 1.3 in ZnO, though changes over 0.2 eV within a host all had the right sign. Ten widths in GaN were within 11% on average, but their order was unreliable.", "cross_sections": "Missed badly. 30 of 44 got a value. The 16 that release under three times their relaxation energy were off by a median factor of 10, and by up to 10⁵. The other 14 were off by a median factor of about 6,000, and by up to 10¹⁰ or more, nearly all too low, as were all 7 at attractive centres.", "barriers": "Missed. The cross-sections' own had a value for only 11, which missed by 0.02 eV on average, or as much as their size. Of the 16 classical barriers on the curves, 8 were under 0.1 eV, and the rest were 0.12 to 2.3 eV. So a high barrier or a small cross-section here doesn't show that the real capture is slow."}, "known_error": "A random sample, of 69 levels of 25 defects, was repeated in HSE06 in a cell about twice as large, at one k-point. In gaps over 2 eV the levels moved by 0.3% of the gap on average, the relaxation energies by 1.5% of their mean and the barriers by 5% of theirs. In narrower gaps those were 1.3%, 7% and 27%, the last mostly in a few cases. Cross-sections typically moved under twofold, but at worst by over 10⁵ (in Ge). By the later, fuller set of those repeats, about one in nine distances between the minima, and one in seven Huang–Rhys factors, moved by 10% or more. Searching 26 crossings in all coordinates changed their barriers by about 20% of their mean, and lowered 5 by over 0.1 eV. In a small cell, VASP's HSE06 repeated 172 sums of the two relaxation energies to 0.3% of their mean in the wider gaps, and to 0.5% in the narrower. In one more it ended in another electronic state, and was 55% higher. A barrier that rests on an extended curve is rough. Searching 61 defects again, with three times the random moves, found a lower state at 7 of their 183 stable charges (4%).", "definitions": "Q is the mass-weighted distance along the straight line from the higher charge's minimum (x = 0) to the lower's (x = 1). A charge's relaxation energy is its energy at the other's structure above its own minimum. Its phonon energy is from the cell's curvature along Q about that minimum, and its Huang–Rhys factor counts the phonons in its relaxation. A barrier on the curves is the least classical energy at which the two states meet, with the carrier at its band's edge. Tunnelling or a crossing off the line can make a real activation energy far lower, and a repulsive centre's field adds to it. Marcus's is (released − λ)²/4λ, for the mean relaxation energy λ, where the two are within twofold. A capture is inverted if it releases more than the final charge's relaxation energy. Light's energies are vertical ones, between the level and that band's edge. They're given where they lie in the gap and both charges keep the carrier on the defect, and don't show that it glows. A width is at half height, for a Gaussian. It takes one vibration along the line for all those in the cell, and so is narrower than they would give wherever soft and stiff ones both take part. A cross-section is for direct capture by many phonons alone, into one final structure, and is the coefficient over √(3kT/m), with the density-of-states mass. It leaves out capture through excited or hydrogen-like states, other vibrations, Auger capture and light, so a real one can be far larger. The carrier is taken to be in its band, though many oxides trap holes by themselves. A host's atom between the sites, with an empty site beside it, has sometimes just swung aside by about 1 Å, with its bonds whole. A small v is a vacancy.", "notes_with_values_in_HSE06_unless_they_name_another_method": ["Some of these results are doubtful; see the notes after them."], "band_gap_eV": {"HSE06": 3.21, "DD-r²SCAN": 3.69, "HISS": 4.06, "r²SCAN": 2.36}, "level_above_valence_band_eV": {"HSE06": 0.07, "DD-r²SCAN": 0.3, "HISS": 0.27, "r²SCAN": 0.02}, "distance_between_the_minima_u½Å": {"HSE06": 1.34, "DD-r²SCAN": 1.55, "HISS": 1.94, "r²SCAN": 0.84}, "longest_move_of_an_atom_Å": {"HSE06": 0.07, "DD-r²SCAN": 0.09, "HISS": 0.13, "r²SCAN": 0.07}, "part_of_each_relaxation_energy_from_ions_beyond_the_cell_eV": 0.14, "states": [{"charge": 1, "net_spin_μB": 3, "structure_in_HSE06": "One Cd lies on a 4-fold site of Ga, with 4 N at 2.12 to 2.26 Å. One Fe lies on a 4-fold site of Ga, with 4 N at 1.84 to 1.96 Å. Those two atoms are 3.19 Å apart.", "relaxation_is_a_rough_one_from_an_extended_curve_in": "HSE06, DD-r²SCAN and r²SCAN", "relaxation_energy_eV": {"HSE06": 0.27, "DD-r²SCAN": 0.33, "HISS": 0.48, "r²SCAN": 0.23}, "phonon_energy_meV": {"HSE06": 27, "DD-r²SCAN": 28, "HISS": 28, "r²SCAN": 33}, "Huang_Rhys_factor": {"HSE06": 6.3, "DD-r²SCAN": 8.2, "HISS": 13.0, "r²SCAN": 4.1}}, {"charge": 0, "net_spin_μB": 4, "structure_in_HSE06": "One Cd lies on a 4-fold site of Ga, with 4 N at 2.16 to 2.24 Å. One Fe lies on a 4-fold site of Ga, with 4 N at 1.84 to 1.95 Å. Those two atoms are 3.19 Å apart.", "relaxation_energy_eV": {"HSE06": 0.41, "DD-r²SCAN": 0.49, "HISS": 0.64, "r²SCAN": 0.34}, "phonon_energy_meV": {"HSE06": 36, "DD-r²SCAN": 36, "HISS": 35, "r²SCAN": 48}, "Huang_Rhys_factor": {"HSE06": 9.0, "DD-r²SCAN": 11.0, "HISS": 16.0, "r²SCAN": 5.7}}], "electron_capture": {"reaction": "Cd_Ga–Fe_Ga(+1) + e⁻ → Cd_Ga–Fe_Ga(0)", "centre": "attractive", "energy_released_eV": {"HSE06": 3.15, "DD-r²SCAN": 3.39, "HISS": 3.79, "r²SCAN": 2.35}, "barrier_rests_on_an_extended_curve_in": "HSE06, DD-r²SCAN, HISS and r²SCAN", "barrier_on_the_curves_eV": {"HSE06": "over 2.5", "DD-r²SCAN": "over 2.5", "HISS": "over 2.5", "r²SCAN": "1.6 to over 2.5, by where the extension begins"}, "Marcus's_barrier_eV": {"HSE06": "over 2.5", "DD-r²SCAN": "over 2.5", "HISS": "over 2.5", "r²SCAN": "over 2.5"}, "emitted_light_eV": {"HSE06": 2.73, "DD-r²SCAN": 2.9, "HISS": 3.15, "r²SCAN": 2.0}, "its_width_at_0_K_eV": {"HSE06": 0.37, "DD-r²SCAN": 0.39, "HISS": 0.41, "r²SCAN": 0.39}, "doubts_on_the_cross_section": "In HSE06 the capture releases over three times its relaxation energy, where one vibration gives far too little, and other routes usually take over. The coupling along the line is very weak, as it is where symmetry forbids it, so other vibrations, or a band just past the edge, may carry the capture. An attractive centre often captures much faster through its hydrogen-like states.", "direct_multiphonon_cross_section_at_300_K_cm²": {"HSE06": "under 1e-24", "DD-r²SCAN": "under 1e-24", "HISS": "under 1e-24"}, "in_HSE06": {"coupling_eV_per_u½Å": 0.0011, "coupling_taken_at": "Cd_Ga–Fe_Ga(+1)", "Sommerfeld_factor_at_300_K": 7.4}}, "hole_capture": {"reaction": "Cd_Ga–Fe_Ga(0) + h⁺ → Cd_Ga–Fe_Ga(+1)", "centre": "neutral", "energy_released_eV": {"HSE06": 0.07, "DD-r²SCAN": 0.3, "HISS": 0.27, "r²SCAN": 0.02}, "barrier_rests_on_an_extended_curve_in": "DD-r²SCAN", "barrier_on_the_curves_eV": {"HSE06": 0.05, "DD-r²SCAN": 0.0, "HISS": 0.03, "r²SCAN": 0.05}, "Marcus's_barrier_eV": {"HSE06": 0.06, "DD-r²SCAN": 0.01, "HISS": 0.04, "r²SCAN": 0.06}, "absorbed_light_that_frees_the_carrier_eV": {"HSE06": 0.48, "DD-r²SCAN": 0.79, "HISS": 0.91, "r²SCAN": 0.36}, "direct_multiphonon_cross_section_at_300_K_cm²": {"HSE06": 3e-15, "DD-r²SCAN": 2e-14, "HISS": 9.3e-15, "r²SCAN": 9.1e-16}, "its_range_among_the_hybrids_in_decades": 0.8, "in_HSE06": {"coupling_eV_per_u½Å": 0.042, "coupling_taken_at": "Cd_Ga–Fe_Ga(+1)", "Sommerfeld_factor_at_300_K": 1.0, "coefficient_at_300_K_cm³_per_s": 3e-08, "cross_section_cm²": {"150 K": 4e-15, "450 K": 2.8e-15}, "its_activation_energy_near_300_K_eV": -0.01}}, "agreement_between_methods": {"the_level_lies": {"in the gap's lower half": "HSE06, DD-r²SCAN, HISS and r²SCAN"}, "the_lower_barrier_on_the_curves_is": {"the hole's": "HSE06, DD-r²SCAN and HISS"}, "the_electron's_capture_is": {"inverted": "HSE06, DD-r²SCAN, HISS and r²SCAN"}, "the_hole's_capture_is": {"not inverted": "HSE06, DD-r²SCAN, HISS and r²SCAN"}, "range_of_λ_among_the_hybrids_as_percent_of_its_mean": 49}, "atoms_in_HSE06": {"orbital_that_takes_the_carrier": "By Löwdin's projections at x = 0.5 and one k-point, which can make like atoms differ, it has 36% on N7 (mostly p), 8% on N6 (mostly p) and 5% on N8 (mostly p), and 11% on the half of the atoms that is furthest from the defect.", "bonds_and_near_distances_that_change_most_Å_from_+1_to_0": ["N7–Cd1 2.257 → 2.159", "Ga1–N7 1.948 → 1.896", "Ga2–N7 1.953 → 1.905", "Ga3–N7 1.950 → 1.906", "N1–Cd1 2.199 → 2.238", "N5–Cd1 2.123 → 2.155"], "columns": "atom | place at x = 0, in Å from the defect's middle | move to x = 1, in Å | moments at x = 0 and 1, in μB | Bader charges likewise", "nearest_atoms": ["Cd1 | -1.60 0.01 -0.02 | -0.01 0.00 0.07 | -0.07 -0.01 | 1.04 1.02", "Fe1 | 1.60 -0.01 0.02 | -0.01 0.00 0.01 | 3.67 3.69 | 1.60 1.60", "N1 | 0.23 -1.04 -0.66 | 0.00 0.00 -0.02 | -0.10 -0.12 | -1.41 -1.40", "N2 | 3.13 -0.94 -0.61 | 0.00 0.00 0.00 | -0.01 0.01 | -1.53 -1.55", "N3 | 1.56 1.83 -0.60 | 0.00 0.00 0.00 | 0.15 0.15 | -1.65 -1.65", "N4 | 1.57 0.00 1.98 | -0.01 0.00 0.01 | 0.15 0.16 | -1.65 -1.65", "N5 | -1.61 2.04 -0.65 | 0.00 0.00 -0.03 | -0.06 -0.01 | -1.62 -1.65", "N6 | -3.36 -1.03 -0.64 | 0.00 0.00 -0.04 | -0.12 -0.05 | -1.58 -1.62", "N7 | -1.62 -0.01 2.23 | 0.01 0.00 -0.02 | -0.48 -0.01 | -1.38 -1.65", "Ga1 | 0.02 -0.96 2.66 | -0.05 0.03 0.02 | 0.00 0.01 | 1.69 1.69", "Ga2 | -1.62 1.90 2.65 | 0.00 -0.06 0.01 | -0.01 0.00 | 1.69 1.69", "Ga3 | -3.27 -0.96 2.66 | 0.05 0.03 0.00 | -0.01 0.00 | 1.69 1.69", "N8 | -0.02 -0.93 4.60 | 0.01 -0.01 0.02 | -0.04 0.01 | -1.66 -1.69"]}, "curves_in_HSE06": {"columns": "x | Q in u½Å | the cell's energy in eV above its own minimum, of Cd_Ga–Fe_Ga(+1) | of Cd_Ga–Fe_Ga(0). Brackets mark a point that the curve leaves out, as one charge's electrons are changing their state there or before it, and a dash one that wasn't obtained.", "points": ["-3.75 | -5.05 | 2.590 | –", "-2.75 | -3.70 | 1.395 | –", "-1.82 | -2.45 | 0.606 | –", "-0.97 | -1.30 | 0.167 | (0.844)", "0.00 | 0.00 | 0.000 | 0.270", "0.25 | 0.34 | 0.010 | 0.153", "0.50 | 0.67 | 0.036 | 0.069", "0.75 | 1.01 | 0.073 | 0.017", "1.00 | 1.34 | (0.115) | 0.000", "1.71 | 2.30 | (0.330) | 0.147", "2.43 | 3.26 | (0.812) | 0.613", "3.13 | 4.21 | (1.615) | 1.415", "3.84 | 5.17 | – | 2.618"]}, "host_crystal": {"primitive_cell_Å": ["3.1839 0.0000 0.0000", "-1.5920 2.7574 0.0000", "0.0000 0.0000 5.1846"], "supercell_matrix": [[3, -1, 1], [-2, -3, 2], [1, -2, -2]], "nearest_image_Å": 12.6, "means_over_directions_in_r²SCAN": {"optical_permittivity": 5.43, "static_permittivity": 9.95, "mean_longitudinal_optical_phonon_meV": 91}, "masses_of_one_band_and_valley_in_HSE06": {"electron": {"density_of_states": 0.2, "harmonic_mean": 0.2}, "hole": {"density_of_states": 1.4, "harmonic_mean": 0.51}}}, "notes_on_the_results": {"notes_with_values_in_HSE06_unless_they_name_another_method": ["In the search for starts Cd_Ga–Fe_Ga(+1) had another spin within 0.1 eV, so its spin is undecided.", "Cd_Ga–Fe_Ga(+1) has opposed moments, and may be a broken-symmetry stand-in for its true spin state.", "At the other charge's structure Cd_Ga–Fe_Ga(0) has a lower electronic state than the one whose values are given: by 0.05 eV in HISS (net spin 4 μB)."]}, "run_times": ["HSE06 relaxation and search for lower electronic states in our DFT code, 3 runs (156 atoms): 39 to 44 s each on one H100.", "HSE06 in our DFT code: both charges' relaxations, the points of both curves, and the searches for lower electronic states (156 atoms): 269 s on one H100.", "HSE06 relaxation of the perfect supercell, and band edges in the primitive cell, in our DFT code (156 atoms): 19 s on one H200.", "HSE06 electron–phonon couplings with the band edges in our DFT code (156 atoms): 169 s on one H100.", "DD-r²SCAN in our DFT code: both charges' relaxations, the points of both curves, and the searches for lower electronic states (156 atoms): 344 s on one H100.", "DD-r²SCAN relaxation of the perfect supercell, and band edges in the primitive cell, in our DFT code (156 atoms): 17 s on one H200.", "HISS in our DFT code: both charges' relaxations, the points of both curves, and the searches for lower electronic states (156 atoms): 335 s on one H100.", "HISS relaxation of the perfect supercell, and band edges in the primitive cell, in our DFT code (156 atoms): 28 s on one H200.", "r²SCAN in our DFT code: both charges' relaxations, the points of both curves, and the searches for lower electronic states (156 atoms): 1,501 s on 32 vCPUs (AMD EPYC 9755).", "r²SCAN relaxation of the perfect supercell, and band edges in the primitive cell, in our DFT code (156 atoms): 12 s on one H200."]}